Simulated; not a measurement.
{"formula": "GaBi", "space_group": "Fmmm", "property": "band gap", "method": {"name": "HSE06, without phonons or spin–orbit coupling, but for the values that name the coupling", "program": "dft", "known_error": "In our tests HSE06 closed several narrow gaps, of up to 0.3 eV, and an optical one of 0.75 eV. A zero can also be false where the real crystal has a lower symmetry."}, "caution": "The crystal's structure or ground state is in some doubt; see the notes after the results.", "values": {"band_gap_eV": 0.0, "band_gap_with_spin_orbit_eV": 0.0}, "structure": {"cell": {"a": 4.645, "b": 4.709, "c": 18.81}, "sites": [["Ga", "8i", 0, 0, 0.209], ["Bi", "8i", 0, 0, 0.4142]], "relaxed_in": "r²SCAN+rVV10", "starting_structure": "a calculated one from the Alexandria database"}, "ground_state": {"method": "r²SCAN+rVV10", "program": "dft", "energy_above_hull_meV_per_atom": 173, "band_gap_eV": 0.0, "band_gap_with_spin_orbit_eV": 0.0, "magnetic_order": "none"}, "notes_on_the_results": {"notes": ["When HSE06 is made self-consistent with spin–orbit coupling, there is still no gap.", "The remaining notes are on the crystal's structure and ground state.", "The crystal's structure is within 0.1 Å of space group I4/mmm.", "The crystal's relaxation began in space group C2/m with 4 atoms in the primitive cell, and ended within 0.03 Å of the higher symmetry of space group Fmmm.", "Another structure of this formula, one from the Materials Project in space group F-43m, lies 169 meV per atom below the crystal."]}, "run_times": {"this_property": ["HSE06 single point with band energies (4 atoms, 147 k-points, bands at 8 k-points): 14 s on 16 vCPUs (AMD EPYC).", "r²SCAN+SOC single point with band energies (4 atoms, 300 k-points, with a search for the band edges over many further k-points): 9 s on 16 vCPUs (AMD EPYC).", "HSE06+SOC single point with band energies (4 atoms, 147 k-points, bands at 3 k-points): 72 s on 16 vCPUs (AMD EPYC).", "r²SCAN single point (4 atoms, 98 k-points): 6 s on 4 vCPUs (AMD EPYC).", "r²SCAN single point (4 atoms, 1,960 k-points): 13 s on 16 vCPUs (AMD EPYC).", "r²SCAN single point with band energies (4 atoms, 484 k-points, bands at 553 k-points): 11 s on 16 vCPUs (AMD EPYC).", "Together these used 32 vCPU-minutes."]}}